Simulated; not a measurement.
{"formula": "ZnAl2Se4", "space_group": "I-4", "property": "point defect", "of": {"defect": "Ni on Zn's site"}, "method": {"name": "HSE06 supercell at one k-point, with the atoms held where r²SCAN left them after a search in PBEsol, and corrected for its size", "program": "VASP 6.6.1, with our DFT code for the band gap and the permittivities, and pydefect 0.10.1 for the correction", "known_error": "Twelve levels of V to Ni in five semiconductors, none an oxide or halide, lay 0.2 eV too near the valence band on average and up to 0.75."}, "notes": ["Charges from +4 to −2 were calculated, in a supercell of 56 atoms whose images lie 11.1 Å apart. There, at one mean-value k-point, away from Γ, VASP relaxed 31 defect structures with PBEsol, and then, with r²SCAN, the best at each charge that the defect held. A relaxation stops, often at its first step in the second functional, once it is predicted to gain under 4 meV more in the first or 8 meV in the second, and that gain is counted. One that runs out of steps may have up to 50 meV left. The size correction (after Kumagai and Oba) uses a static permittivity of 8.3 to 8.4 by axis.", "VASP then ran HSE06 on five of the defect's structures and on the perfect cell, with the atoms held. Those are the states that were stable in r²SCAN or might become so, with any other spin that lay lowest in PBEsol but that neither of the two could hold, and the hybrid hasn't tested any other charge. The valence-band top is the perfect cell's highest level, moved by r²SCAN's step from its k-point to the true top, and the gap of 3.3 eV is HSE06's by our DFT code.", "Where Ni has a partly filled d or f shell, its levels are less sure, since its structures and spins come from semilocal functionals, and a hybrid too can misplace such a shell.", "An electron that might trap itself beside it wasn't sought. Only the nearest neighbours are listed, so longer bonds may be left out.", "The remaining notes are on the crystal's structure and ground state.", "The gap in r²SCAN is typically 20 to 30% too narrow, by our tests."], "caution": "Some of these results are doubtful; see the notes after them.", "values": {"host_band_gap_eV": 3.3, "stable_charges": [0, -1], "transition_levels": [{"charges": "0/-1", "above_valence_band_eV": 2.07, "below_conduction_band_eV": 1.22}]}, "structure": {"cell": {"a": 5.571, "c": 10.909}, "sites": [["Zn", "2a", 0, 0, 0], ["Al", "2b", 0, 0, 0.5], ["Al", "2c", 0, 0.5, 0.25], ["Se", "8g", 0.2385, 0.2511, 0.6313]], "relaxed_in": "r²SCAN", "starting_structure": "a measured one from the Crystallography Open Database"}, "ground_state": {"method": "r²SCAN", "program": "our DFT code", "energy_above_hull_meV_per_atom": 0, "magnetic_order": "none"}, "notes_on_the_results": {"notes": ["As the Fermi level rises through the gap, the defect's charge goes from 0 to −1. (0/−1) lies 2.07 eV above the valence-band top and 1.22 eV below the conduction-band bottom. No positive state was found to be stable in the gap (though the crossing (+1/0) lies only 0.07 eV inside the valence band).", "Counting from the valence-band top, the study from r²SCAN's energies, in the same gap, has (+1/0) at 0.46 eV; (0/−1) at 2.14 eV.", "At a charge of 0, with two unpaired electrons and 88% of the atoms' spin on one Ni, it has 4 Se at 2.41 to 2.46 Å, where Zn had 4 Se at 2.47 Å. At a charge of −1, with one unpaired electron and 97% of the atoms' spin on one Ni, it has 4 Se at 2.40 to 2.43 Å, where Zn had 4 Se at 2.47 Å.", "HSE06 often makes so wide a gap too narrow, by a few tenths of an eV or, in the widest, by over 2 eV, so levels may lie further from one edge or both than is given, and one just inside the true gap may be missed.", "The remaining notes are on the crystal's structure and ground state.", "Only estimates put some other structures of this formula higher, so one may still be lower. They rest partly on a stored DFT result in our DFT code's r²SCAN+rVV10, shifted by a fit to the scale of our DFT code's r²SCAN, and partly on a structure that a learned potential relaxed, and DFT didn't."]}, "run_times": {"this_property": ["Our DFT code, r²SCAN single point (7 atoms, 4×4×4 k-mesh): 7 s on 4 vCPUs (Intel Xeon 6975P-C).", "Our DFT code, HSE06 single point with band energies (7 atoms, 4×4×4 k-mesh, bands at 2 k-points): 39 s on 16 vCPUs (Intel Xeon).", "Our DFT code, r²SCAN single point with band energies (7 atoms, 128 k-points, bands at 4 k-points): 8 s on 4 vCPUs (Intel Xeon 6975P-C).", "Our DFT code, r²SCAN DFPT Γ-point phonons, permittivity and Born charges with their ground state (7 atoms, 5×5×5 k-mesh, further k-points of its own for the field's response): 28 s on 16 vCPUs (AMD EPYC).", "pydefect, finite-size charge corrections, 40 runs: 2 to 3 s each on 4 vCPUs, summing to 1.8 min.", "Its runs, timed or not, include those on the perfect crystal, and the semilocal search for the defect's structures."]}}